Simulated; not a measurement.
{"material": "amorphous SiO₂/largely crystalline HfO₂ with an oxide layer of 75% Lu and 25% Ga", "family": "dipole layers between amorphous silica and largely crystalline hafnia", "design": {"dopant": "Ga", "codopant": "Lu", "share": 75}, "added_cations_1e14_per_cm2": {"Ga": 1.81, "Lu": 5.44}, "method": "Learned potentials made this structure. NEP89 quenched the two films, and PET-MAD relaxed them, and then, with every mass set to 25 u, melted the middle of the stack at 5000 K, held it at 3200 K for 4.5 ps, cooled it to 1400 K in 9 ps and then to 100 K, and relaxed it. r²SCAN at 500 eV (PAW, Γ point, dipole correction) then relaxed it for up to 12 steps, towards 0.12 eV/Å. Atoms tagged 0 stayed where the potentials put them, and those tagged 2 moved as one body. The undoped stacks' and crystalline oxides' values were calculated beforehand in the DFT code, with the same PAW files. A threshold shift is the vacuum step of a blank, which is the same stack with a layer of HfO₂, less this stack's.", "check_against_measurements": "This method missed its check: for six elements, differences between mean shifts were 0.32 V off, where 0.25 was allowed and predicting no change gives 0.44. That supports a large change's direction, and not its size. The other quantities are unchecked. No measured shift was compared for Ga. No measured shift was compared for Lu.", "limits": "There is no silicon channel, gate metal or fixed charge, and the layer was put at the interface by hand. The potentials have no explicit long-range electrostatics. PET-MAD's energies favour large dipoles more than r²SCAN's do, so it probably exaggerates differences between layers. The slab's free faces can set its gap. The melt's height is fixed by an assumed volume for each oxide, which the added thickness mostly repeats.", "note": "This is one small glass. Its step scatters from glass to glass by 0.6 to 1.2 V, depending on the layer, so only the mean of many is a prediction. A state's shares are as the DFT code divides it among the atoms, and another division would give other shares.", "zero_of_the_shifts": "The blank only adds HfO₂ to HfO₂, which should shift nothing, yet its vacuum step lies 0.26 ± 0.05 V from that of the stack with no layer, for an unknown cause. So the zero of these shifts is unsure by about that much, and those from the blank were mostly more negative than the measured ones. This layer's mean shift is negative from the blank and positive from the stack with no layer, so the calculation doesn't show which way it moves a threshold.", "threshold_shift_of_all_cells_V": {"mean": -0.138, "standard_error": 0.07, "cells": 128, "mean_from_the_stack_with_no_layer": 0.127}, "r2SCAN": {"vacuum_step_hafnia_less_silica_eV": -2.542, "slab_gap_eV": 3.231, "highest_filled_state_shares": {"O": 0.93, "Si": 0.03, "Hf": 0.0, "Lu": 0.05, "Ga": 0.0}, "lowest_empty_state_shares": {"O": 0.4, "Si": 0.0, "Hf": 0.59, "Lu": 0.0, "Ga": 0.0}, "threshold_shift_V": 0.717, "largest_force_left_eV_per_angstrom": 0.268, "dopants": {"Ga": {"effective_coordination_number": 3.65, "oxygen_bond_angstrom": 1.843, "share_of_its_oxygens_on_Si": 0.88, "share_of_its_oxygens_on_Hf": 0.12}, "Lu": {"effective_coordination_number": 5.01, "oxygen_bond_angstrom": 2.158, "share_of_its_oxygens_on_Si": 0.62, "share_of_its_oxygens_on_Hf": 0.42}}, "Si_O_Si_bridges": 37, "oxygens_on_one_Si": 22, "O_O_bonds": 0}, "structure_from_the_learned_potentials": {"cell_angstrom": [10.5, 10.5, 29.0], "elements": "O Si O O O O O O Si Si O O O Si O O O Si O O Si O O O Si Si O Si Si Si Si O O O O O O Si Si O Si O Si O O O O O Si Si O O O Si O O O Si O O Si O Si O O Si Si O O O O O Hf O O O Hf O O O O O O O O O Hf O Hf O O O O O O O Hf O O O O O Hf O Hf O O O Hf O Hf Hf Hf O O O Hf O Hf Hf O O O Hf Hf O Hf O Hf O O Hf O O O Hf O Hf Hf Hf O Hf O O O O Lu O Ga Lu O Ga O Lu O O O O Lu O Lu Lu O O", "tags": "11000011000111110101000110110001100010001001010111000100100101010110100021211122221122221212212211122111121222221212111121122122212211111212211111111111111111111111", "positions_angstrom": [[5.215, 3.884, 14.583], [0.757, 1.22, 9.565], [7.84, 9.416, 5.921], [8.157, 5.403, 7.71], [1.144, 0.239, 6.167], [3.814, 4.537, 5.908], [6.522, 8.787, 10.551], [6.636, 0.925, 10.011], [5.002, 1.686, 6.443], [2.759, 5.348, 6.87], [5.724, 2.92, 5.697], [3.625, 9.385, 16.1], [4.316, 10.278, 10.15], [4.843, 0.037, 16.274], [10.448, 3.197, 15.255], [3.034, 9.53, 12.373], [7.448, 3.324, 9.218], [9.955, 3.633, 11.278], [1.737, 1.59, 8.289], [5.039, 1.091, 15.153], [8.158, 5.497, 6.082], [0.932, 2.723, 5.969], [3.029, 6.828, 6.289], [9.311, 4.725, 10.202], [9.969, 7.943, 11.932], [9.995, 9.21, 8.973], [10.033, 8.448, 10.4], [6.399, 4.145, 15.661], [6.322, 9.556, 6.487], [4.019, 7.942, 6.905], [8.679, 4.283, 8.76], [5.441, 5.9, 10.205], [0.662, 4.354, 12.052], [1.177, 5.092, 6.769], [6.14, 9.698, 8.104], [0.122, 8.522, 5.924], [1.438, 5.178, 14.427], [4.744, 5.787, 8.767], [5.435, 4.437, 6.152], [9.903, 0.354, 9.022], [1.187, 4.193, 15.687], [5.652, 0.36, 5.826], [0.051, 3.935, 6.547], [2.173, 0.799, 14.544], [9.838, 3.474, 7.942], [5.178, 3.191, 10.402], [8.956, 8.503, 7.96], [10.132, 9.26, 12.898], [9.574, 9.687, 14.386], [6.127, 2.372, 9.413], [4.578, 7.365, 8.341], [5.369, 8.294, 6.073], [9.338, 4.465, 5.593], [1.497, 5.511, 12.79], [8.583, 6.984, 5.682], [2.973, 9.179, 6.814], [0.087, 2.437, 10.395], [1.333, 9.26, 6.771], [5.412, 1.902, 7.988], [3.664, 1.59, 12.166], [9.041, 8.372, 6.338], [0.693, 6.946, 12.489], [1.845, 1.586, 6.67], [3.028, 5.404, 12.366], [5.596, 4.886, 7.714], [3.236, 0.245, 11.324], [5.869, 10.014, 9.702], [3.397, 1.702, 6.26], [8.374, 8.772, 14.886], [3.217, 5.222, 8.453], [0.969, 8.95, 8.328], [6.674, 5.241, 5.453], [6.363, 7.785, 23.121], [6.804, 5.793, 15.756], [10.32, 6.047, 23.494], [7.718, 3.224, 15.352], [7.746, 9.359, 17.997], [9.235, 2.476, 19.869], [2.262, 9.543, 23.541], [5.066, 9.534, 23.49], [2.58, 4.288, 21.717], [10.361, 4.299, 21.531], [3.575, 6.364, 16.181], [6.544, 2.626, 19.653], [2.262, 6.037, 23.535], [7.836, 0.789, 21.73], [6.362, 0.786, 23.117], [7.508, 9.539, 23.547], [0.025, 4.407, 19.4], [10.367, 0.79, 21.534], [6.489, 9.362, 19.598], [10.312, 2.55, 23.485], [2.586, 0.788, 21.726], [9.234, 6.075, 19.855], [5.117, 7.78, 21.532], [7.839, 7.793, 21.736], [2.715, 9.466, 18.299], [1.246, 2.729, 19.209], [3.72, 4.259, 18.047], [5.109, 4.285, 21.525], [2.256, 2.542, 23.536], [1.671, 0.688, 17.761], [5.511, 0.752, 19.495], [1.207, 9.571, 19.675], [2.846, 2.457, 18.06], [10.369, 7.804, 21.541], [6.363, 3.834, 17.357], [7.833, 4.294, 21.724], [3.7, 6.037, 22.008], [7.503, 2.539, 23.536], [8.951, 6.043, 22.02], [1.112, 4.291, 23.114], [2.721, 6.136, 17.976], [5.115, 0.781, 21.529], [9.517, 1.093, 17.641], [5.065, 6.03, 23.486], [5.485, 7.535, 19.532], [1.547, 7.88, 17.861], [0.07, 7.801, 19.356], [5.104, 7.588, 16.187], [5.061, 2.538, 23.483], [6.621, 7.591, 17.75], [0.396, 9.522, 15.341], [1.118, 7.793, 23.124], [1.113, 0.792, 23.119], [3.997, 6.008, 19.865], [3.702, 9.538, 22.013], [7.508, 6.036, 23.545], [8.946, 2.543, 22.011], [6.532, 5.773, 19.475], [10.318, 9.551, 23.505], [3.696, 2.539, 22.006], [9.192, 7.843, 17.866], [4.287, 0.781, 17.715], [6.075, 9.567, 16.604], [8.008, 2.527, 18.156], [4.087, 7.856, 18.156], [6.358, 4.287, 23.113], [0.066, 0.79, 19.358], [8.955, 9.543, 22.025], [2.587, 7.79, 21.729], [5.263, 4.212, 19.389], [4.0, 2.372, 19.796], [9.164, 4.2, 17.92], [2.315, 2.982, 16.038], [3.944, 9.745, 19.89], [2.311, 9.283, 14.236], [1.128, 4.969, 17.121], [6.667, 7.12, 11.121], [7.316, 7.113, 14.037], [1.238, 5.998, 19.518], [8.968, 2.667, 14.15], [7.013, 0.784, 18.079], [8.027, 5.999, 17.928], [6.343, 5.994, 12.509], [5.487, 7.964, 14.371], [1.768, 0.465, 10.576], [8.905, 3.148, 12.422], [3.677, 2.226, 14.134], [8.489, 7.293, 12.129], [0.593, 1.144, 15.87], [4.893, 4.577, 11.926], [9.341, 0.836, 14.466], [9.172, 9.675, 19.708]]}, "structure_after_r2SCAN": {"cell_angstrom": [10.5, 10.5, 29.0], "elements": "O Si O O O O O O Si Si O O O Si O O O Si O O Si O O O Si Si O Si Si Si Si O O O O O O Si Si O Si O Si O O O O O Si Si O O O Si O O O Si O O Si O Si O O Si Si O O O O O Hf O O O Hf O O O O O O O O O Hf O Hf O O O O O O O Hf O O O O O Hf O Hf O O O Hf O Hf Hf Hf O O O Hf O Hf Hf O O O Hf Hf O Hf O Hf O O Hf O O O Hf O Hf Hf Hf O Hf O O O O Lu O Ga Lu O Ga O Lu O O O O Lu O Lu Lu O O", "tags": "11000011000111110101000110110001100010001001010111000100100101010110100021211122221122221212212211122111121222221212111121122122212211111212211111111111111111111111", "positions_angstrom": [[5.138, 3.903, 14.163], [0.734, 1.215, 9.532], [7.84, 9.416, 5.921], [8.157, 5.403, 7.71], [1.144, 0.239, 6.167], [3.814, 4.537, 5.908], [6.506, 8.767, 10.556], [6.626, 0.904, 10.025], [5.002, 1.686, 6.443], [2.759, 5.348, 6.87], [5.724, 2.92, 5.697], [3.166, 9.496, 15.604], [4.29, 10.232, 10.015], [4.358, 0.181, 15.839], [9.989, 3.284, 14.99], [3.037, 9.469, 12.213], [7.448, 3.324, 9.218], [9.797, 3.558, 11.229], [1.737, 1.59, 8.289], [4.422, 1.378, 14.862], [8.158, 5.497, 6.082], [0.932, 2.723, 5.969], [3.029, 6.828, 6.289], [9.3, 4.742, 10.192], [9.952, 7.838, 11.861], [9.995, 9.21, 8.973], [10.025, 8.483, 10.409], [6.256, 4.001, 15.31], [6.322, 9.556, 6.487], [4.019, 7.942, 6.905], [8.679, 4.283, 8.76], [5.346, 5.92, 10.232], [0.396, 4.229, 12.188], [1.177, 5.092, 6.769], [6.14, 9.698, 8.104], [0.122, 8.522, 5.924], [1.025, 5.357, 14.373], [4.744, 5.787, 8.767], [5.435, 4.437, 6.152], [9.903, 0.354, 9.022], [0.724, 4.232, 15.481], [5.652, 0.36, 5.826], [0.051, 3.935, 6.547], [1.635, 0.967, 13.985], [9.838, 3.474, 7.942], [5.197, 3.174, 10.382], [8.956, 8.503, 7.96], [10.107, 9.046, 13.0], [9.33, 9.665, 14.358], [6.14, 2.348, 9.4], [4.578, 7.365, 8.341], [5.369, 8.294, 6.073], [9.338, 4.465, 5.593], [1.332, 5.393, 12.756], [8.583, 6.984, 5.682], [2.973, 9.179, 6.814], [0.071, 2.422, 10.39], [1.333, 9.26, 6.771], [5.412, 1.902, 7.988], [3.564, 1.572, 11.923], [9.041, 8.372, 6.338], [0.739, 6.861, 12.246], [1.845, 1.586, 6.67], [2.849, 4.916, 12.528], [5.596, 4.886, 7.714], [3.201, 0.184, 11.159], [5.868, 9.995, 9.681], [3.397, 1.702, 6.26], [8.058, 8.875, 14.931], [3.217, 5.222, 8.453], [0.969, 8.95, 8.328], [6.674, 5.241, 5.453], [6.023, 7.798, 22.666], [7.128, 5.403, 15.31], [9.979, 6.059, 23.04], [7.338, 2.75, 15.252], [7.32, 9.327, 17.223], [8.87, 2.45, 19.425], [1.921, 9.556, 23.087], [4.726, 9.547, 23.036], [2.24, 4.3, 21.263], [10.02, 4.311, 21.076], [3.175, 6.359, 15.824], [6.192, 2.6, 19.171], [1.922, 6.05, 23.081], [7.496, 0.801, 21.275], [6.022, 0.799, 22.663], [7.168, 9.552, 23.093], [-0.318, 4.45, 18.952], [10.026, 0.802, 21.079], [6.157, 9.312, 18.973], [9.972, 2.563, 23.03], [2.246, 0.8, 21.272], [8.876, 6.093, 19.413], [4.776, 7.792, 21.078], [7.498, 7.805, 21.282], [2.295, 9.491, 17.927], [0.902, 2.763, 18.872], [3.354, 4.28, 17.66], [4.769, 4.297, 21.07], [1.916, 2.555, 23.082], [1.322, 0.743, 17.426], [5.212, 0.721, 19.042], [0.865, 9.578, 19.31], [2.486, 2.486, 17.743], [10.028, 7.816, 21.087], [5.979, 3.898, 16.971], [7.492, 4.306, 21.27], [3.36, 6.05, 21.553], [7.163, 2.552, 23.081], [8.61, 6.055, 21.566], [0.772, 4.304, 22.66], [2.364, 6.174, 17.66], [4.775, 0.794, 21.075], [9.182, 1.128, 17.19], [4.725, 6.043, 23.032], [5.126, 7.576, 19.052], [1.153, 7.888, 17.471], [-0.34, 7.836, 18.928], [4.524, 7.759, 15.701], [4.721, 2.55, 23.029], [6.145, 7.529, 17.036], [0.096, 9.622, 15.362], [0.778, 7.805, 22.67], [0.772, 0.804, 22.664], [3.644, 6.041, 19.423], [3.361, 9.551, 21.558], [7.168, 6.048, 23.091], [8.606, 2.556, 21.556], [6.16, 5.839, 19.022], [9.978, 9.563, 23.05], [3.356, 2.551, 21.552], [8.75, 7.846, 17.45], [3.903, 0.769, 17.351], [5.603, 9.687, 16.007], [7.667, 2.5, 17.66], [3.674, 7.92, 17.741], [6.018, 4.3, 22.658], [-0.335, 0.785, 18.94], [8.614, 9.556, 21.57], [2.246, 7.803, 21.275], [4.946, 4.22, 18.937], [3.679, 2.39, 19.387], [8.773, 4.194, 17.526], [1.864, 3.026, 15.731], [3.618, 9.744, 19.466], [1.793, 9.44, 13.798], [0.699, 4.946, 16.938], [6.639, 7.079, 11.055], [7.259, 7.001, 13.937], [0.887, 6.054, 19.187], [8.586, 2.545, 13.915], [6.674, 0.744, 17.588], [7.646, 5.985, 17.472], [6.488, 5.837, 12.371], [5.338, 7.663, 14.011], [1.689, 0.359, 10.509], [8.599, 3.038, 12.203], [3.119, 2.468, 13.683], [8.48, 7.253, 12.086], [0.277, 1.268, 15.572], [4.913, 4.515, 11.915], [9.064, 0.764, 14.148], [8.852, 9.682, 19.283]]}, "run_times": ["melt and quench of 2 cells with the learned potential PET-MAD, 64 runs (164 atoms): 2,304 to 6,166 s each on 4 vCPUs (AMD EPYC, Intel Xeon).", "r²SCAN relaxation, 128 runs (164 atoms): 111 to 1,505 s each on 16 vCPUs (AMD EPYC, Intel Xeon).", "HSE06 single point, 4 runs (164 atoms): 470 to 1,416 s each on 16 vCPUs (AMD EPYC, Intel Xeon)."]}